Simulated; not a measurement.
{"formula": "HgBiAs", "space_group": "P3m1", "property": "Bader charges", "method": {"name": "r²SCAN+rVV10, with Bader's analysis of the density", "program": "our DFT code", "known_error": "In our tests on over 100 crystals, our DFT code's and VASP's mean charges of an element differed by 0.01 e in the median, and by about 0.3 e at most, in perchlorates, where our DFT code's match a calculation with all the electrons."}, "notes": ["A Bader charge is not an oxidation state: in a salt it's usually smaller, and in an alloy it also counts how the atoms share the space.", "Our own script averages the atoms' charges, and gives any maximum of the density on a bond between two like atoms of a non-metal or metalloid to those atoms.", "Electrons between the atoms, as in an electride, count as an atom's unless the density has a maximum there.", "The values leave out spin–orbit coupling."], "values": {"mean_charges_e": {"Hg": -0.06, "Bi": 0.51, "As": -0.45}, "mean_basin_volumes_Å3": {"Hg": 28.6, "Bi": 28.2, "As": 25.4}}, "structure": {"cell": {"a": 4.116, "c": 5.602}, "sites": [["Hg", "1a", 0, 0, 0], ["Bi", "1b", "1/3", "2/3", 0.3952], ["As", "1c", "2/3", "1/3", 0.6705]], "relaxed_in": "r²SCAN+rVV10", "starting_structure": "a calculated one from the Alexandria database"}, "ground_state": {"method": "r²SCAN+rVV10", "program": "our DFT code", "energy_above_hull_meV_per_atom": 84, "magnetic_order": "none"}, "run_times": {"this_property": ["Our DFT code, r²SCAN+rVV10 single point with Bader charges (3 atoms, 3,072 k-points): 29 s on 4 vCPUs (AMD EPYC)."]}}